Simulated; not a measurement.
{"formula": "Mn3Ir4Al", "space_group": "Pmmm", "property": "electric field gradients and quadrupole couplings", "method": {"name": "r²SCAN", "program": "dft", "known_error": "These runs use the DFT code's usual PAW data, as the ground state did."}, "notes": ["The gradients are for atoms at rest. Vzz is the tensor's principal value of largest size. A coupling is the size of eQVzz/h, for the isotope's tabulated quadrupole moment Q (Stone, IAEA, INDC(NDS)-0833, 2021). A site's number counts its element's sites in the structure's order.", "Spin–orbit coupling is left out, which can move the gradients at and beside Ir. In our tests it moved some heavy elements' by next to nothing, and Bi's in Bi₂Se₃ by over half.", "The gradients are those of the magnetic state, whose order, uneven filling of the orbitals or slight distortion can give a site a gradient or an asymmetry that the structure's symmetry forbids. Where it makes a site's atoms differ, the largest is given. An NQR line leaves out the hyperfine field of that order, which would split it.", "The remaining notes are on the crystal's structure and ground state.", "r²SCAN can give a metal moments that are too large, or that the real one lacks, and can choose the wrong order.", "r²SCAN's large moments on Mn made several metals' volumes over 5% too large in our tests."], "caution": "Some of these results are doubtful; see the notes after them.", "structure": {"cell": {"a": 3.042, "b": 4.258, "c": 8.534}, "sites": [["Mn", "1a", 0, 0, 0], ["Mn", "2r", 0, 0.5, 0.2488], ["Ir", "1f", 0.5, 0.5, 0], ["Ir", "1h", 0.5, 0.5, 0.5], ["Ir", "2s", 0.5, 0, 0.2566], ["Al", "1c", 0, 0, 0.5]], "relaxed_in": "r²SCAN", "starting_structure": "a calculated one from the Alexandria database"}, "values": {"sites": {"Mn1": {"Vzz_1e21_V_per_m2": 0.97, "asymmetry": 0.16, "isotope": "55Mn", "quadrupole_coupling_size_MHz": 7.71, "highest_NQR_line_MHz": 2.3}, "Mn2": {"Vzz_1e21_V_per_m2": 0.29, "asymmetry": 0.48, "isotope": "55Mn", "quadrupole_coupling_size_MHz": 2.33, "highest_NQR_line_MHz": 0.672}, "Ir1": {"Vzz_1e21_V_per_m2": -3.3, "asymmetry": 0.45, "Vzz_axis": "along a", "isotope": "191Ir", "quadrupole_coupling_size_MHz": 65.2, "highest_NQR_line_MHz": 33.7}, "Ir2": {"Vzz_1e21_V_per_m2": -6.02, "asymmetry": 0.59, "Vzz_axis": "along c", "isotope": "191Ir", "quadrupole_coupling_size_MHz": 119, "highest_NQR_line_MHz": 62.8}, "Ir3": {"Vzz_1e21_V_per_m2": -1.84, "asymmetry": 0.8, "Vzz_axis": "along a", "isotope": "191Ir", "quadrupole_coupling_size_MHz": 36.3, "highest_NQR_line_MHz": 20.0}, "Al": {"Vzz_1e21_V_per_m2": -0.8, "asymmetry": 0.02, "isotope": "27Al", "quadrupole_coupling_size_MHz": 2.85, "highest_NQR_line_MHz": 0.855}}}, "ground_state": {"method": "r²SCAN", "program": "dft", "energy_above_hull_meV_per_atom": 41, "magnetic_order": "antiferromagnetic"}, "notes_on_the_results": {"notes": ["At Ir1, a coarser mesh of k-points changes the gradient by 20%.", "By Löwdin's projections in the DFT code, Ir1's d orbitals hold 8.15 electrons, and dxy + dx²−y² − (dxz + dyz)/2 − dz² is 0.00, with z along the axis of Vzz; Ir2's d orbitals hold 8.15 electrons, and dxy + dx²−y² − (dxz + dyz)/2 − dz² is +0.04, with z along the axis of Vzz; Ir3's d orbitals hold 8.16 electrons, and dxy + dx²−y² − (dxz + dyz)/2 − dz² is −0.01, with z along the axis of Vzz. These counts move charge from anions to cations, so they compare only between sites with like neighbours, and to about 0.03 electron. A positive imbalance makes Vzz more positive, but uneven p orbitals, which aren't counted, often outweigh it.", "The gradient at Ir1, Ir2 and Ir3 is less sure than the known error says.", "At Mn1, Mn2 and Al, a coarser mesh of k-points may change the gradient by up to a quarter, or by 0.04 × 10²¹ V/m² where it is small.", "The remaining notes are on the crystal's structure and ground state.", "The crystal's relaxation moved far from the starting structure."]}, "run_times": {"this_property": ["r²SCAN single point with electric field gradients (16 atoms, 864 k-points, spin-polarised): 89 s on 16 vCPUs (Intel Xeon).", "r²SCAN single point with electric field gradients on a coarser k-mesh as a check (16 atoms, 384 k-points, spin-polarised): 64 s on 16 vCPUs (Intel Xeon).", "r²SCAN single point (16 atoms, 384 k-points, spin-polarised): 62 s on 16 vCPUs (AMD EPYC).", "Together these used 57 vCPU-minutes."]}}